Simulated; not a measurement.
{"formula": "SnB2O3F2", "space_group": "P31m", "property": "band gap under pressure", "method": {"name": "r²SCAN, from cells of slightly less and more volume with the shape and atoms relaxed, at 0 K", "program": "dft", "known_error": "In our tests of r²SCAN on nine mostly stiff crystals without moments, the gap's dE/d ln V was on average 1.0 eV from the measured one and its dE/dP 7 meV per GPa, though a soft crystal's error per GPa can be many times that."}, "notes": ["The slopes leave out spin–orbit coupling, which can change them.", "The remaining notes are on the crystal's structure and ground state.", "The gap in r²SCAN is typically 20 to 30% too narrow, by our tests."], "structure": {"cell": {"a": 4.509, "c": 4.78}, "sites": [["Sn", "1a", 0, 0, 0], ["B", "2b", "1/3", "2/3", 0.3987], ["O", "3c", 0.3941, 0, 0.2948], ["F", "2b", "1/3", "2/3", 0.6945]], "relaxed_in": "r²SCAN", "starting_structure": "a calculated one from the Open Quantum Materials Database"}, "values": {"gap_slope_with_pressure_meV_per_GPa": null, "gap_slope_with_log_volume_eV": -1.86, "least_direct_gap_slope_with_log_volume_eV": -2.07, "hydrostatic_bulk_modulus_GPa": null}, "ground_state": {"method": "r²SCAN", "program": "dft", "energy_above_hull_meV_per_atom": 0, "band_gap_eV": 4.98, "band_gap_with_spin_orbit_eV": 4.93, "magnetic_order": "none"}, "notes_on_the_results": {"notes": ["With 2% less and more volume (steps of 0.02 in ln V), and the shape and atoms relaxed, the pressure changes by +1.04 and −0.84 GPa, which is a bulk modulus of 46.9 GPa. Each 1% of volume changes a by 0.10% and c by 0.80%. Since layers, chains and molecules are too easily squeezed without dispersion forces, that modulus can't be trusted, and nor can a slope per GPa, so neither counts as a result.", "The r²SCAN gap changes by +38 meV when squeezed and by −36 meV when stretched, so dE/d ln V is −1.86 eV and dE/dP is 39.6 meV per GPa.", "The least direct gap changes by +42 meV when squeezed and by −41 meV when stretched, so its dE/d ln V is −2.07 eV and its dE/dP is 44.1 meV per GPa."]}, "run_times": {"this_property": ["r²SCAN relaxation in a fixed cell, 5 runs (8 atoms, 8×8×8 k-mesh): from 7 s (1 step) to 43 s (6 steps) on 4 vCPUs (AMD EPYC), summing to 1.9 min.", "r²SCAN single point with band energies, 3 runs (8 atoms, 5×5×5 k-mesh, bands at 56 k-points): 7 to 9 s each on 4 vCPUs (AMD EPYC), summing to 23 s.", "Together these used 9.1 vCPU-minutes."]}}